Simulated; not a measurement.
{"material": "amorphous SiO₂/largely crystalline HfO₂ with an oxide layer of Ge, at 3.6×10¹⁴ cations/cm²", "family": "thinner and thicker dipole layers between amorphous silica and largely crystalline hafnia", "design": {"dopant": "Ge", "codopant": null, "share": 50, "cations": 4}, "added_cations_1e14_per_cm2": {"Ge": 3.63}, "method": "Learned potentials made this structure. NEP89 quenched the two films, and PET-MAD relaxed them, and then, with every mass set to 25 u, melted the middle of the stack at 5000 K, held it at 3200 K for 4.5 ps, cooled it to 1400 K in 9 ps and then to 100 K, and relaxed it. r²SCAN at 500 eV (PAW, Γ point, dipole correction) then relaxed it for up to 12 steps, towards 0.12 eV/Å. Atoms tagged 0 stayed where the potentials put them, and those tagged 2 moved as one body. The undoped stacks' and crystalline oxides' values were calculated beforehand in the DFT code, with the same PAW files. A threshold shift is the vacuum step of a blank, which is the same stack with a layer of HfO₂, less this stack's. The blank's layer has as many cations as this one. What HSE06 adds to the blank is taken from a blank with eight. No cell was tested for whether bonds still join the silica to the hafnia.", "check_against_measurements": "At this dose the method failed its check. With La, Al and Y, mean shifts from the blank were 0.165 V off, where predicting no shift gives 0.166, though the three came out in the measured order. From the stack with no layer, which wasn't the check's zero, they were 0.05 V off. The measured values were interpolated or scaled from other doses, and the other elements and quantities are unchecked at this one. No measured shift was compared for Ge.", "limits": "There is no silicon channel, gate metal or fixed charge, and the layer was put at the interface by hand. The potentials have no explicit long-range electrostatics. PET-MAD's energies favour large dipoles more than r²SCAN's do, so it probably exaggerates differences between layers. The slab's free faces can set its gap. The melt's height is fixed by an assumed volume for each oxide, which the added thickness mostly repeats.", "note": "This is one small glass. Its step scatters from glass to glass by 0.6 to 1.2 V, depending on the layer, so only the mean of many is a prediction. A state's shares are as the DFT code divides it among the atoms, and another division would give other shares.", "zero_of_the_shifts": "The blank only adds HfO₂ to HfO₂, which should shift nothing, yet its vacuum step lies 0.21 ± 0.05 V from that of the stack with no layer, for an unknown cause. So the zero of these shifts is unsure by about that much, and those from the blank were mostly more negative than the measured ones.", "threshold_shift_of_all_cells_V": {"mean": 0.013, "standard_error": 0.075, "cells": 125, "mean_from_the_stack_with_no_layer": 0.232}, "r2SCAN": {"vacuum_step_hafnia_less_silica_eV": -2.276, "slab_gap_eV": 4.062, "highest_filled_state_shares": {"Si": 0.0, "O": 0.94, "Hf": 0.05, "Ge": 0.01}, "lowest_empty_state_shares": {"Si": 0.0, "O": 0.55, "Hf": 0.17, "Ge": 0.28}, "threshold_shift_V": 0.34, "largest_force_left_eV_per_angstrom": 0.066, "dopants": {"Ge": {"effective_coordination_number": 3.95, "oxygen_bond_angstrom": 1.756, "share_of_its_oxygens_on_Si": 0.07, "share_of_its_oxygens_on_Hf": 0.87}}, "Si_O_Si_bridges": 47, "oxygens_on_one_Si": 2, "O_O_bonds": 0}, "structure_from_the_learned_potentials": {"cell_angstrom": [10.5, 10.5, 28.0], "elements": "Si O O O O Si Si O O O Si O Si O O Si Si O Si Si O O O O O O O Si O O Si O O O O O O O Si O Si Si O O Si O Si O O O O Si O O O O Si O O O Si O O Si O O Si O O Si Si Si O Hf Hf O O O O O O O O Hf O Hf O O O O O Hf O Hf O Hf O O O O O Hf Hf O O Hf Hf O O O O O Hf Hf O O O O Hf Hf O O O O Hf Hf O O O O Hf Hf O O Hf Hf O Hf Hf O O O Hf O O O Ge O O O O Ge O O Ge Ge", "tags": "000001011011011100101010101100101100001101100101011011011110000110100100221222121111112221212121122121112212111222111122122112111222222112212211111111111111", "positions_angstrom": [[2.89, 8.423, 5.834], [7.888, 6.806, 6.182], [8.286, 2.009, 7.161], [9.665, 8.575, 5.686], [4.387, 8.602, 5.259], [8.719, 1.026, 13.252], [6.776, 9.222, 8.716], [4.216, 3.435, 9.801], [0.177, 4.537, 12.594], [8.072, 8.752, 7.852], [0.139, 9.664, 12.166], [0.204, 5.851, 10.33], [1.938, 3.24, 6.901], [7.261, 0.055, 9.464], [8.381, 6.211, 12.854], [9.131, 5.646, 9.968], [1.843, 8.073, 8.375], [3.144, 2.26, 6.422], [8.247, 7.525, 11.952], [1.388, 6.0, 6.376], [6.248, 2.154, 10.589], [4.971, 0.527, 5.669], [1.627, 9.038, 12.422], [1.742, 9.541, 5.477], [8.681, 4.322, 10.831], [8.966, 5.626, 8.371], [8.293, 6.958, 10.44], [9.572, 3.494, 11.942], [0.643, 9.047, 7.834], [0.4, 2.81, 6.597], [0.511, 1.275, 10.117], [2.182, 4.626, 6.138], [4.099, 8.112, 11.733], [8.865, 2.671, 13.156], [7.006, 9.18, 5.424], [5.868, 2.868, 6.113], [1.496, 6.551, 7.908], [10.315, 5.756, 6.078], [2.489, 7.977, 11.532], [6.03, 8.286, 9.835], [8.16, 8.385, 6.258], [6.775, 0.677, 10.876], [8.044, 0.637, 11.825], [10.125, 0.452, 6.206], [8.85, 5.644, 6.747], [2.119, 1.622, 10.145], [0.329, 9.528, 6.296], [2.154, 8.17, 9.947], [4.987, 1.571, 8.173], [10.342, 2.396, 11.048], [2.043, 6.514, 12.057], [9.874, 1.693, 7.178], [0.24, 10.305, 10.687], [5.53, 10.303, 11.446], [2.157, 7.042, 5.399], [4.87, 10.269, 14.442], [5.545, 8.69, 11.337], [2.168, 4.153, 11.032], [9.486, 8.524, 12.176], [5.635, 9.435, 7.589], [4.702, 1.822, 6.58], [6.578, 3.609, 8.475], [3.113, 8.473, 7.451], [1.159, 5.293, 11.517], [10.203, 0.311, 13.227], [1.97, 3.516, 8.486], [2.641, 3.15, 9.89], [10.328, 1.296, 8.663], [8.047, 4.34, 6.283], [5.515, 2.683, 9.26], [7.188, 3.207, 7.005], [5.518, 9.542, 5.976], [3.528, 2.151, 20.913], [0.027, 0.681, 22.307], [1.764, 7.533, 17.065], [7.023, 2.151, 20.918], [5.272, 4.638, 22.683], [5.278, 7.079, 22.734], [5.313, 8.894, 19.017], [5.279, 9.888, 22.68], [1.649, 3.557, 19.003], [2.298, 1.228, 15.469], [8.8, 6.073, 18.91], [3.705, 10.058, 18.596], [3.561, 3.394, 17.162], [0.052, 5.026, 18.64], [0.024, 4.679, 20.726], [0.022, 7.402, 20.921], [0.032, 9.93, 20.722], [8.671, 8.771, 19.095], [1.78, 9.885, 22.677], [5.317, 6.215, 16.29], [3.524, 4.679, 20.728], [3.419, 4.951, 18.578], [0.025, 2.153, 20.92], [6.944, 5.128, 18.637], [1.88, 8.835, 19.008], [3.525, 7.4, 20.924], [8.773, 4.638, 22.682], [6.251, 5.517, 14.636], [7.03, 7.398, 20.915], [1.772, 2.357, 17.063], [8.713, 7.745, 17.396], [1.327, 6.682, 15.119], [1.779, 1.827, 22.73], [3.528, 0.681, 22.305], [5.376, 2.443, 17.585], [8.771, 7.083, 22.741], [8.173, 7.775, 15.093], [5.316, 0.955, 19.082], [8.835, 3.536, 18.83], [3.531, 9.925, 20.723], [7.026, 5.932, 22.31], [8.774, 3.268, 21.209], [5.245, 3.603, 19.187], [7.12, 6.573, 17.16], [3.326, 6.167, 16.821], [1.726, 6.174, 18.732], [7.024, 0.683, 22.309], [8.775, 8.518, 21.206], [4.446, 0.685, 16.924], [1.773, 4.635, 22.682], [8.779, 9.891, 22.674], [5.136, 6.029, 18.554], [6.677, 9.323, 15.039], [1.775, 8.516, 21.206], [5.331, 7.961, 15.562], [1.977, 0.844, 18.421], [7.343, 9.387, 16.925], [5.273, 1.831, 22.736], [5.274, 3.27, 21.208], [5.278, 8.516, 21.207], [1.769, 7.077, 22.736], [7.026, 9.928, 20.725], [0.02, 5.931, 22.312], [6.943, 10.255, 18.707], [2.974, 9.163, 16.618], [1.776, 3.269, 21.206], [3.522, 5.93, 22.313], [9.082, 4.992, 15.129], [8.773, 1.831, 22.735], [7.026, 4.676, 20.727], [0.233, 10.224, 18.6], [7.246, 1.547, 17.34], [8.866, 0.712, 19.113], [7.815, 0.404, 14.407], [0.194, 5.466, 15.553], [6.405, 4.094, 17.002], [10.318, 1.524, 17.205], [10.333, 6.447, 17.069], [0.028, 8.943, 17.116], [7.856, 6.111, 14.509], [6.786, 8.223, 12.34], [0.667, 4.113, 16.637], [8.814, 2.017, 17.943], [3.567, 0.01, 15.533]]}, "structure_after_r2SCAN": {"cell_angstrom": [10.5, 10.5, 28.0], "elements": "Si O O O O Si Si O O O Si O Si O O Si Si O Si Si O O O O O O O Si O O Si O O O O O O O Si O Si Si O O Si O Si O O O O Si O O O O Si O O O Si O O Si O O Si O O Si Si Si O Hf Hf O O O O O O O O Hf O Hf O O O O O Hf O Hf O Hf O O O O O Hf Hf O O Hf Hf O O O O O Hf Hf O O O O Hf Hf O O O O Hf Hf O O O O Hf Hf O O Hf Hf O Hf Hf O O O Hf O O O Ge O O O O Ge O O Ge Ge", "tags": "000001011011011100101010101100101100001101100101011011011110000110100100221222121111112221212121122121112212111222111122122112111222222112212211111111111111", "positions_angstrom": [[2.89, 8.423, 5.834], [7.888, 6.806, 6.182], [8.286, 2.009, 7.161], [9.665, 8.575, 5.686], [4.387, 8.602, 5.259], [8.747, 1.099, 13.348], [6.776, 9.222, 8.716], [4.225, 3.403, 9.822], [0.165, 4.553, 12.555], [8.072, 8.752, 7.852], [0.117, 9.693, 12.172], [0.218, 5.832, 10.287], [1.938, 3.24, 6.901], [7.304, -0.01, 9.565], [8.434, 6.412, 13.215], [9.135, 5.638, 9.973], [1.843, 8.073, 8.375], [3.144, 2.26, 6.422], [8.233, 7.528, 12.068], [1.388, 6.0, 6.376], [6.267, 2.111, 10.585], [4.971, 0.527, 5.669], [1.604, 9.062, 12.416], [1.742, 9.541, 5.477], [8.659, 4.326, 10.839], [8.966, 5.626, 8.371], [8.316, 6.886, 10.59], [9.568, 3.51, 11.933], [0.643, 9.047, 7.834], [0.4, 2.81, 6.597], [0.496, 1.284, 10.119], [2.182, 4.626, 6.138], [4.069, 8.081, 11.721], [8.868, 2.726, 13.167], [7.006, 9.18, 5.424], [5.868, 2.868, 6.113], [1.496, 6.551, 7.908], [10.315, 5.756, 6.078], [2.46, 7.99, 11.533], [6.004, 8.257, 9.793], [8.16, 8.385, 6.258], [6.75, 0.633, 10.95], [7.894, 0.611, 12.056], [10.125, 0.452, 6.206], [8.85, 5.644, 6.747], [2.1, 1.638, 10.171], [0.329, 9.528, 6.296], [2.13, 8.17, 9.949], [4.987, 1.571, 8.173], [10.302, 2.394, 11.041], [1.983, 6.543, 12.088], [9.874, 1.693, 7.178], [0.201, 10.319, 10.689], [5.475, 10.254, 11.434], [2.157, 7.042, 5.399], [5.273, 10.769, 15.259], [5.526, 8.637, 11.306], [2.195, 4.189, 11.021], [9.45, 8.578, 12.214], [5.635, 9.435, 7.589], [4.702, 1.822, 6.58], [6.578, 3.609, 8.475], [3.113, 8.473, 7.451], [1.153, 5.301, 11.5], [10.213, 0.359, 13.228], [1.97, 3.516, 8.486], [2.643, 3.156, 9.894], [10.328, 1.296, 8.663], [8.047, 4.34, 6.283], [5.53, 2.666, 9.268], [7.188, 3.207, 7.005], [5.518, 9.542, 5.976], [3.995, 2.736, 21.773], [0.494, 1.266, 23.166], [2.241, 8.03, 17.825], [7.49, 2.736, 21.777], [5.74, 5.224, 23.542], [5.745, 7.665, 23.593], [5.784, 9.454, 19.87], [5.746, 10.473, 23.539], [2.088, 4.135, 19.84], [2.775, 1.764, 16.37], [9.266, 6.644, 19.797], [4.154, 10.603, 19.458], [4.016, 3.92, 18.039], [0.501, 5.574, 19.474], [0.491, 5.264, 21.585], [0.489, 7.987, 21.78], [0.5, 10.515, 21.581], [9.1, 9.324, 19.965], [2.247, 10.47, 23.536], [5.829, 6.691, 17.055], [3.992, 5.265, 21.587], [3.896, 5.52, 19.41], [0.492, 2.739, 21.779], [7.399, 5.68, 19.479], [2.35, 9.43, 19.906], [3.993, 7.985, 21.783], [9.24, 5.224, 23.541], [6.73, 5.954, 15.427], [7.497, 7.983, 21.774], [2.212, 2.918, 17.901], [9.173, 8.272, 18.309], [1.8, 7.192, 15.967], [2.247, 2.412, 23.589], [3.995, 1.266, 23.164], [5.829, 2.971, 18.45], [9.239, 7.668, 23.6], [8.44, 8.264, 15.495], [5.788, 1.514, 19.951], [9.297, 4.077, 19.664], [3.999, 10.51, 21.582], [7.493, 6.517, 23.17], [9.241, 3.854, 22.068], [5.719, 4.165, 20.04], [7.61, 7.099, 17.96], [3.82, 6.674, 17.654], [2.155, 6.744, 19.512], [7.492, 1.268, 23.168], [9.242, 9.104, 22.065], [4.966, 1.165, 17.772], [2.24, 5.22, 23.541], [9.247, 10.476, 23.533], [5.612, 6.586, 19.39], [7.092, 9.795, 15.847], [2.242, 9.101, 22.065], [5.742, 8.439, 16.355], [2.451, 1.412, 19.263], [7.871, 9.886, 17.719], [5.74, 2.417, 23.595], [5.742, 3.856, 22.068], [5.746, 9.102, 22.066], [2.236, 7.662, 23.595], [7.493, 10.513, 21.584], [0.488, 6.516, 23.171], [7.401, 10.778, 19.536], [3.41, 9.7, 17.499], [2.243, 3.854, 22.065], [3.99, 6.515, 23.172], [9.638, 5.623, 15.531], [9.241, 2.416, 23.595], [7.494, 5.261, 21.586], [0.719, 10.77, 19.459], [7.709, 2.056, 18.183], [9.324, 1.261, 19.994], [8.045, 0.647, 14.706], [0.598, 6.007, 16.339], [6.879, 4.61, 17.859], [10.774, 2.04, 18.074], [10.695, 6.926, 17.841], [0.494, 9.425, 18.022], [8.253, 6.596, 14.935], [6.736, 8.142, 12.285], [1.054, 4.632, 17.416], [9.268, 2.541, 18.803], [4.027, 0.529, 16.392]]}, "run_times": ["melt and quench of 2 cells with the learned potential PET-MAD, 64 runs (156 atoms): 2,518 to 5,607 s each on 4 vCPUs (AMD EPYC, Intel Xeon).", "r²SCAN relaxation, 128 runs (156 atoms): 89 to 1,239 s each on 16 vCPUs (AMD EPYC, Intel Xeon).", "HSE06 single point, 3 runs (156 atoms): 444 to 1,556 s each on 16 vCPUs (AMD EPYC, Intel Xeon)."]}